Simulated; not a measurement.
{"formula": "Tl2SeO4", "space_group": "Pnma", "property": "Bader charges", "method": {"name": "r²SCAN, with Bader's analysis of the density", "program": "our DFT code", "known_error": "In our tests on over 100 crystals, our DFT code's and VASP's mean charges of an element differed by 0.01 e in the median, and by about 0.3 e at most, in perchlorates, where our DFT code's match a calculation with all the electrons."}, "notes": ["A Bader charge is not an oxidation state: in a salt it's usually smaller, and in an alloy it also counts how the atoms share the space.", "Our own script averages the atoms' charges, and gives any maximum of the density on a bond between two like atoms of a non-metal or metalloid to those atoms.", "The values leave out spin–orbit coupling.", "The remaining notes are on the crystal's structure and ground state.", "The gap in r²SCAN is typically 20 to 30% too narrow, by our tests.", "With spin–orbit coupling a gap in r²SCAN is usually too narrow, so it needn't be nearer the real one than the gap without."], "caution": "The crystal's structure or ground state is in some doubt; see the notes after the results.", "structure": {"cell": {"a": 8.008, "b": 5.873, "c": 11.26}, "sites": [["Tl", "4c", 0.0156, 0.25, 0.2226], ["Tl", "4c", 0.3251, 0.25, 0.9184], ["Se", "4c", 0.2932, 0.25, 0.5712], ["O", "4c", 0.2541, 0.25, 0.4265], ["O", "4c", 0.4951, 0.25, 0.5986], ["O", "8d", 0.2074, 0.0176, 0.6275]], "relaxed_in": "r²SCAN", "starting_structure": "a calculated one from the Materials Project"}, "values": {"mean_charges_e": {"Tl": 0.84, "Se": 2.91, "O": -1.15}, "mean_basin_volumes_Å3": {"Tl": 29.0, "Se": 8.3, "O": 16.5}}, "ground_state": {"method": "r²SCAN", "program": "our DFT code", "energy_above_hull_meV_per_atom": 0, "magnetic_order": "none"}, "notes_on_the_results": {"notes": ["The remaining notes are on the crystal's structure and ground state.", "The ground state's band edges weren't searched for again with spin–orbit coupling, so its gap with that may be too wide."]}, "run_times": {"this_property": ["Our DFT code, r²SCAN single point with Bader charges (28 atoms, 80 k-points): 20 s on 16 vCPUs (AMD EPYC)."]}}